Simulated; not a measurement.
{"formula": "Ag2Zn8Ga", "space_group": "C2/m", "property": "orbital make-up of the electronic states", "method": {"name": "r²SCAN, with Löwdin's projections of the states", "program": "our DFT code", "known_error": "In our tests on 61 crystals, our DFT code and VASP agreed within 0.05 eV on a centre and 1 point on a share nine times in ten, but another choice of orbitals often changes a share by 10 to 60% of itself, and typically moves a centre by 0.1 eV, or by 0.3 for an early metal's d and 0.7 for a metal's p."}, "notes": ["Our DFT code projects the states on free atoms' orbitals, made orthogonal by Löwdin's method, and our own script averages over energy, so counts and shares are approximate.", "A shell's centre is the mean energy of the middle 80% of its filled states, over all its element's atoms, and its marks are the means around their 10% and 90% points. Its count includes its share of the bonds, so a formally empty shell has one too.", "In our tests against measurement (in arXiv:1505.05245 and arXiv:2007.11150), r²SCAN put the d states of Zn and Cd 1.6 to 3.2 eV too high.", "Energies are from the Fermi level, and states are counted down to −12 eV, or −17 for Zn 3d, Ga 4s and Ga 4p. A shell may have gaps between its marks, so its centre is a mean and needn't be a level. Weight in a distant band can pull a mark far out, and the centre too.", "Densities of states are of both spins, and are converged to about 5%, except beside narrow peaks and in dips. Those at the Fermi level are averaged over about 0.1 eV, so beside a steep edge they take in its tail."], "caution": "Some of these results are doubtful; see the notes after them.", "structure": {"cell": {"a": 13.733, "b": 3.87, "c": 6.375, "beta": 101.52}, "sites": [["Ag", "4i", 0.275, 0, 0.3508], ["Zn", "4i", 0.0899, 0, 0.4623], ["Zn", "4i", 0.1799, 0, 0.9168], ["Zn", "4i", 0.3622, 0, 0.8101], ["Zn", "4i", 0.4606, 0, 0.2759], ["Ga", "2a", 0, 0, 0]], "relaxed_in": "r²SCAN", "starting_structure": "a calculated one from the Alexandria database"}, "values": {"filled_shells": {"Ag 4d": {"electrons_per_atom": 9.9, "centre_eV": -5.6, "lower_mark_eV": -7.0, "upper_mark_eV": -4.5}, "Zn 3d": {"electrons_per_atom": 10.0, "centre_eV": -7.9, "lower_mark_eV": -8.4, "upper_mark_eV": -7.3}, "Ga 4s": {"electrons_per_atom": 1.7, "centre_eV": -6.63, "lower_mark_eV": -10.3, "upper_mark_eV": -1.8}, "Ga 4p": {"electrons_per_atom": 3.4, "centre_eV": -4.01, "lower_mark_eV": -8.5, "upper_mark_eV": -0.8}}, "states_at_the_fermi_level_per_eV_per_atom": 0.26, "mean_states_per_eV_per_atom_in_ranges_from_the_fermi_level": {"−1.5 to 0 eV": 0.27, "−0.3 to 0 eV": 0.29, "0 to 0.3 eV": 0.26, "0 to 1.5 eV": 0.27}, "shares_at_the_fermi_level_percent": {"Ga 4p": 12, "Ag 4d": 3, "Ga 4s": 2, "Zn 3d": 2, "the rest": 81}, "states_at_the_fermi_level_per_eV_per_atom_of_its_element": {"Ag 4d": 0.041, "Zn 3d": 0.007, "Ga 4s": 0.069, "Ga 4p": 0.35}}, "ground_state": {"method": "r²SCAN", "program": "our DFT code", "energy_above_hull_meV_per_atom": 57, "magnetic_order": "none"}, "notes_on_the_results": {"notes": ["Within 1.5 eV of the Fermi level the density of states, per eV and atom and averaged over about 0.1 eV, is highest (0.30) at +0.70 eV. Within 1.5 eV of the Fermi level it is lowest (0.25) at −1.35 eV.", "The rest of the states lies in shells that aren't named, such as most elements' outer s, or in no orbital, as between the atoms. At the Fermi level it is so large that the named shells are a poor description. Most metals' empty p shells aren't projected on, so their neighbours' counts and shares take in part of that weight."]}, "run_times": {"this_property": ["Our DFT code, r²SCAN single point with density of states (11 atoms, 600 k-points, 3,564-point k-mesh for the density of states): 74 s on 16 vCPUs (AMD EPYC)."]}}